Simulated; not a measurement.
{"formula": "Ca8Pt2Au3", "space_group": "Cmmm", "property": "relaxed structure and formation energy", "method": {"name": "r²SCAN", "program": "dft", "known_error": "On alloys and other crystals with few anions or none in our tests, it missed measured formation enthalpies by 0.05 eV per atom and volumes by 1.5% on average. Its competing phases and elements may have used any of our builds. Put on one zero, their energies agreed within 0.13 meV per atom in nine of ten, but about one magnetic run in fifty ended in another state."}, "notes": ["A learned potential took the relaxation's first steps, and DFT finished it. No distortion of lower symmetry was looked for, except any that an order of spins or orbitals brings, so the crystal may be unstable against one.", "The values with spin–orbit coupling rest on a further run, with no atom moved. All the others leave it out.", "The hull is built from a list of measured and predicted phases of these elements, in the same method. Most of those were relaxed by a learned potential and then loosely by DFT, which in a few left the potential's cell as it was.", "In our tests the cohesive energies of 22 transition metals missed by 0.4 eV per atom on average, and a compound carries its elements' errors in proportion.", "The states at the Fermi level are averaged over about 0.1 eV.", "A label such as Ca1 counts that element's sites, in the structure's order.", "The formation energy is relative to fcc Ca, fcc Pt and fcc Au.", "Our list of phases has no other structure of this formula, so none was compared."], "values": {"formation_energy_eV_per_atom": -0.747, "energy_above_hull_meV_per_atom": 56, "cohesive_energy_eV_per_atom": 3.69, "band_gap_eV": 0.0, "states_at_fermi_level_per_eV_per_atom": 0.54, "unenhanced_sommerfeld_coefficient_mJ_per_K2_per_mol_of_atoms": 1.27, "density_g_per_cm3": 6.11, "volume_Å3_per_atom": 27.22, "magnetic_order": "none", "formation_energy_with_spin_orbit_eV_per_atom": -0.742, "band_gap_with_spin_orbit_eV": 0.0, "states_at_fermi_level_with_spin_orbit_per_eV_per_atom": 0.45, "dimensions_of_bonding": 3, "is_polar": false, "nearest_neighbours_Å": {"Ca–Pt": 3.03, "Ca–Au": 3.08}, "neighbours": {"Ca1": "2 Pt at 3.04 Å, 2 Au at 3.08 Å and 6 Ca (1 at 3.44, 4 at 3.53 and 1 at 3.63 Å)", "Ca2": "2 Pt at 3.04 Å, 4 Au (2 at 3.08 and 2 at 3.11 Å) and 6 Ca (1 at 3.44, 4 at 3.55 and 1 at 3.61 Å)", "Ca3": "2 Pt at 3.03 and 3.05 Å, 3 Au (2 at 3.09 and 1 at 3.10 Å) and 6 Ca at 3.44 to 3.61 Å", "Pt": "8 Ca (2 at 3.03, 4 at 3.04 and 2 at 3.05 Å) and 1 Au at 3.52 Å", "Au1": "8 Ca (4 at 3.08 and 4 at 3.10 Å), 2 Pt at 3.52 Å and 4 Au at 3.56 Å", "Au2": "8 Ca (2 at 3.08, 4 at 3.09 and 2 at 3.11 Å) and 2 Au at 3.56 Å"}, "lowest_mixture_of_other_formulas": [{"formula": "Ca5Pt2Au", "space_group": "I4/mcm", "share_of_atoms": 0.615, "formation_energy_eV_per_atom": -0.838, "structure_is_from": "Alexandria"}, {"formula": "Ca3Au2", "space_group": "R-3", "share_of_atoms": 0.385, "formation_energy_eV_per_atom": -0.747, "structure_is_by_analogy": true}], "energy_above_that_mixture_meV_per_atom": 56}, "structure": {"cell": {"a": 10.025, "b": 14.11, "c": 5.004}, "sites": [["Ca", "4i", 0, 0.1287, 0], ["Ca", "4i", 0, 0.3722, 0], ["Ca", "8q", 0.2488, 0.128, 0.5], ["Pt", "4j", 0, 0.2504, 0.5], ["Au", "2c", 0.5, 0, 0.5], ["Au", "4g", 0.2478, 0, 0]], "relaxed_in": "r²SCAN", "before_relaxation": {"source": "a calculated one from the Alexandria database", "space_group": "Cmmm", "cell": {"a": 10.087, "b": 14.233, "c": 5.042}, "sites": [["Ca", "4i", 0, 0.1291, 0], ["Ca", "4i", 0, 0.3717, 0], ["Ca", "8q", 0.2487, 0.1284, 0.5], ["Pt", "4j", 0, 0.2501, 0.5], ["Au", "2c", 0.5, 0, 0.5], ["Au", "4g", 0.2473, 0, 0]]}}, "notes_on_the_results": {"notes": ["No lower state came from starting with parallel spins."]}, "run_times": {"relaxation_and_ground_state": ["The learned potential PET-MAD, first guess at the structure, which DFT may not use (13 atoms): 12 s on 4 vCPUs (AMD EPYC).", "r²SCAN single point, 4 runs (13 atoms): from 12 s (96 k-points, light settings) to 35 s (32 k-points, spin-polarised) on 4 vCPUs, summing to 95 s.", "r²SCAN single point (13 atoms, 250 k-points): 13 s on 16 vCPUs (AMD EPYC).", "r²SCAN relaxation (13 atoms, 120 k-points, 5 steps): 11 s on 16 vCPUs (AMD EPYC).", "r²SCAN single point with band energies (13 atoms, 120 k-points, bands at 124 k-points): 19 s on 16 vCPUs (AMD EPYC).", "r²SCAN single point with density of states (13 atoms, 54 k-points, 432-point k-mesh for the density of states): 11 s on 16 vCPUs (AMD EPYC).", "r²SCAN+SOC single point with density of states (13 atoms, 54 k-points, 432-point k-mesh for the density of states): 39 s on 16 vCPUs (AMD EPYC).", "Together these used 32 vCPU-minutes."]}}